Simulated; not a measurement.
{"formula": "SiC", "space_group": "F-43m", "property": "relaxed structure and ground state", "method": {"name": "PBEsol", "program": "dft", "in_general": "The crystal is relaxed with density functional theory in a plane-wave PAW code, using PBEsol, a GGA functional, with spin. DFT starts from a learned potential's guess (PET-MAD or PET-OMat) where that lies near the starting structure, and from the starting structure too where the guess goes far. A few collinear magnetic orders are tried wherever a moment survives, and the relaxation keeps the starting symmetry unless such an order lowers it. All this is at 0 K, for perfectly ordered crystals, without zero-point energy, spin–orbit coupling, a Hubbard U or long-range dispersion forces."}, "values": {"volume_Å3_per_atom": 10.34, "density_g_per_cm3": 3.22, "formation_energy_eV_per_atom": -0.261, "band_gap_eV": 1.24, "least_direct_gap_eV": 4.45, "magnetic_order": "none"}, "structure": {"cell": {"a": 4.357}, "sites": [["Si", "4a", 0, 0, 0], ["C", "4c", 0.25, 0.25, 0.25]], "relaxed_in": "PBEsol", "starting_structure": "a measured one from the Crystallography Open Database", "before_relaxation": {"space_group": "F-43m", "cell": {"a": 4.358}, "sites": [["Si", "4a", 0, 0, 0], ["C", "4c", 0.25, 0.25, 0.25]]}}, "measured": ["Measured at an unlisted temperature: a = 4.358 Å (Burdick and Owen, Journal of the American Chemical Society, 1918; COD 1011031). Cells that old were often given in kX units, and so may be 0.2% too short. The relaxed volume is 0.1% smaller."], "notes_on_the_results": {"notes": ["Relaxed SiC: space group F-43m, 2 atoms in the primitive cell, 10.34 Å³ per atom, 3.22 g/cm³", "Neighbours: Si has 4 C at 1.89 Å [SiC₄ tetrahedron]. C has 4 Si at 1.89 Å. The shortest Si–Si distance is 3.08 Å.", "Formation energy: −0.261 eV per atom, from Si (space group Fd-3m) and graphite (space group P6_3/mmc).", "Magnetism: no moments survive from a start with parallel spins.", "Band gap (PBEsol): 1.24 eV, indirect, from Γ to X. The least direct gap is 4.45 eV, at X."]}, "run_times": {"this_calculation": ["PBEsol single point, 2 runs (2 atoms): 1 s (432 k-points, spin-polarised) and 1 s (12×12×12 k-mesh) on 4 vCPUs (Intel Xeon).", "PBEsol relaxation (2 atoms, 432 k-points, 4 steps): 1 s on 4 vCPUs (Intel Xeon).", "PBEsol single point with band energies, 4 runs (2 atoms, 432 k-points): from 1 s (bands at 96 k-points) to 2 s (bands at 23 k-points) on 4 vCPUs (Intel Xeon), summing to 6 s.", "Together these used 36 vCPU-seconds."]}}